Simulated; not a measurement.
{"formula": "NiAlP", "space_group": "F-43m", "property": "plasma frequency and Fermi velocity", "method": {"name": "r²SCAN", "program": "The DFT code and BoltzTraP2 26.3.1", "known_error": "In our tests on 28 metals, its plasma frequencies missed the measured ones by 13% in the median and were mostly too high, most of all in the magnets Fe and FeSn, at 1.7 and 2.6 times the measured."}, "notes": ["BoltzTraP2 interpolated the bands from 1059 irreducible k-points. The sums over the Fermi surface are at 300 K, without spin–orbit coupling. The plasma frequency is Drude's, unscreened. All electrons are taken to have one mean free path λ, which isn't calculated. Correlations that make electrons heavier are left out."], "values": {"plasma_frequency_eV": 2.71, "rms_fermi_velocity_1e5_m_per_s": 4.81, "resistivity_times_mean_free_path_1e-16_ohm_m2": 37.0}, "structure": {"cell": {"a": 5.431}, "sites": [["Ni", "4a", 0, 0, 0], ["Al", "4c", 0.25, 0.25, 0.25], ["P", "4d", 0.75, 0.75, 0.75]], "relaxed_in": "r²SCAN", "starting_structure": "a calculated one from the Alexandria database"}, "ground_state": {"method": "r²SCAN", "program": "dft", "energy_above_hull_meV_per_atom": 95, "magnetic_order": "none"}, "notes_on_the_results": {"notes": ["On their own k-mesh, these sums have 0.16 states per eV and atom at the Fermi level."]}, "run_times": {"this_property": ["r²SCAN single point with band energies, 7 runs (3 atoms, 10×10×10 k-mesh): from 5 s (bands at 165 k-points) to 7 s (bands at 1,059 k-points) on 4 vCPUs, summing to 41 s.", "BoltzTraP2, band interpolation and Boltzmann transport, 4 runs (3 atoms, 3 bands): from 7 s (72 irreducible k-points) to 20 s (1,059 irreducible k-points) on 4 vCPUs (Intel Xeon), summing to 43 s.", "Together these used 5.6 vCPU-minutes."]}}